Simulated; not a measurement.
{"series": "Core levels after adsorption of EtOH on the metals, nitrides and oxides that meet in selective deposition", "what_changes": "the surface", "about": "These values are gathered from the members' own records, and the series may have further members that aren't given here. A pair of members is compared in the methods that have both. The methods disagree on it if two put it in opposite orders, each by more than any stated margin, and it's otherwise too close to tell if one is within that margin. Signs are counted likewise. A percentage is null where the mean size is within the margin. Agreement between methods doesn't show that they're right.", "quantities": [{"quantity": "O 1s binding energy from the Fermi level, in eV", "methods_and_checks": ["Plane-wave PAW DFT in VASP 6.6.1, as the difference of total energies with and without a core hole, corrected on a surface for the hole's periodic images. Each functional takes the same structure, which r²SCAN+rVV10 in our DFT code relaxed, mostly from a learned potential's proposal. Each element's binding energies are tied to one measured line, so the functionals' agreement on their size shows little, and it's their changes between members that test them. The runs have a frozen core, and on our test molecules r²SCAN's 2p shifts of Al, Si, P and S were on average 6 to 7% larger than all-electron PySCF's, by up to 0.6 eV, and some metals' were off by as large a share or more. A small shift whose initial- and final-state parts nearly cancel can be off by a larger one. A member with unlike atoms of an element gives the sort that its note names. Unless the quantity names an element, that atom can be of another element from one member to the next, as the one that binds comes first. Outside metals each face has its own zero, its vacuum level, so a change of binding energy between faces includes that of their potentials, and spectra wouldn't show it as it stands. Members can differ in their site and coverage, and their own records have the known errors."], "members": [{"member": "bare Cu(111)", "note": "1s of O in EtOH, bonded to H and C, and to Cu of the surface", "r²SCAN": 533.09, "RPBE": 533.06, "PBEsol": 533.04}, {"member": "bare Co(0001)", "note": "1s of O in EtOH, bonded to H and C, and to Co of the surface", "r²SCAN": 533.07, "RPBE": 533.08, "PBEsol": 533.08}, {"member": "bare Ru(0001)", "note": "1s of O in EtOH, bonded to H and C, and to Ru of the surface", "r²SCAN": 532.88, "RPBE": 532.85, "PBEsol": 532.86}, {"member": "Ru(0001), with a quarter layer of O in hcp hollows (2×2)", "note": "1s of O in EtOH, bonded to H and C, and to Ru of the surface", "r²SCAN": 533.07, "RPBE": 533.07, "PBEsol": 533.07}, {"member": "bare Mo(110)", "note": "1s of O in EtOH, bonded to H and C, and to 2 Mo of the surface", "r²SCAN": 533.8, "RPBE": 533.74, "PBEsol": 533.82}, {"member": "Mo(110), with half a layer of O in threefold hollows (2×1)", "note": "1s of O in EtOH, bonded to H and C, and to 2 Mo of the surface", "r²SCAN": 533.88, "RPBE": 533.83, "PBEsol": 533.88}, {"member": "bare W(110)", "note": "1s of O in EtOH, bonded to H and C, and to W of the surface; its sort is unchecked against measurements", "r²SCAN": 533.55, "RPBE": 533.53, "PBEsol": 533.59}, {"member": "bare TiN(100)", "note": "1s of O in EtOH, bonded to H and C, and to Ti of the surface; its own record has a doubt; its sort is unchecked against measurements. With a hole in every cell the work function is under 2 eV, so the species probably draws too many electrons.", "r²SCAN": 534.26, "RPBE": 534.12, "PBEsol": 534.12}], "agreement": {"margin": 0.1, "all methods": {"on_each_member's_sign": {"agree": 8, "disagree": 0}, "on_each_pair's_order": {"agree": 24, "disagree": 0, "too_close_to_tell": 4}}, "RPBE against r²SCAN": {"on_each_member's_sign": {"agree": 8, "disagree": 0}, "on_each_pair's_order": {"agree": 24, "disagree": 0, "too_close_to_tell": 4}, "mean_difference": -0.04, "mean_absolute_difference_as_percent_of_the_mean_size": 0.0, "mean_absolute_difference_in_changes_between_members_as_percent_of_their_mean_size": 8.8}, "PBEsol against r²SCAN": {"on_each_member's_sign": {"agree": 8, "disagree": 0}, "on_each_pair's_order": {"agree": 24, "disagree": 0, "too_close_to_tell": 4}, "mean_difference": -0.0175, "mean_absolute_difference_as_percent_of_the_mean_size": 0.0, "mean_absolute_difference_in_changes_between_members_as_percent_of_their_mean_size": 10.4}}}, {"quantity": "shift from free EtOH's O bonded to H and C, in eV", "methods_and_checks": ["Plane-wave PAW DFT in VASP 6.6.1, as the difference of total energies with and without a core hole, corrected on a surface for the hole's periodic images. Each functional takes the same structure, which r²SCAN+rVV10 in our DFT code relaxed, mostly from a learned potential's proposal. Each element's binding energies are tied to one measured line, so the functionals' agreement on their size shows little, and it's their changes between members that test them. The runs have a frozen core, and on our test molecules r²SCAN's 2p shifts of Al, Si, P and S were on average 6 to 7% larger than all-electron PySCF's, by up to 0.6 eV, and some metals' were off by as large a share or more. A small shift whose initial- and final-state parts nearly cancel can be off by a larger one. A member with unlike atoms of an element gives the sort that its note names. Unless the quantity names an element, that atom can be of another element from one member to the next, as the one that binds comes first. Outside metals each face has its own zero, its vacuum level, so a change of binding energy between faces includes that of their potentials, and spectra wouldn't show it as it stands. Members can differ in their site and coverage, and their own records have the known errors."], "members": [{"member": "bare Cu(111)", "note": "1s of O in EtOH, bonded to H and C, and to Cu of the surface; counted from free EtOH's O bonded to H and C", "r²SCAN": -0.83, "RPBE": -1.06, "PBEsol": -0.87}, {"member": "bare Co(0001)", "note": "1s of O in EtOH, bonded to H and C, and to Co of the surface; counted from free EtOH's O bonded to H and C", "r²SCAN": -0.68, "RPBE": -0.87, "PBEsol": -0.65}, {"member": "bare Ru(0001)", "note": "1s of O in EtOH, bonded to H and C, and to Ru of the surface; counted from free EtOH's O bonded to H and C", "r²SCAN": -0.83, "RPBE": -1.02, "PBEsol": -0.8}, {"member": "Ru(0001), with a quarter layer of O in hcp hollows (2×2)", "note": "1s of O in EtOH, bonded to H and C, and to Ru of the surface; counted from free EtOH's O bonded to H and C", "r²SCAN": -0.48, "RPBE": -0.64, "PBEsol": -0.46}, {"member": "bare Mo(110)", "note": "1s of O in EtOH, bonded to H and C, and to 2 Mo of the surface; counted from free EtOH's O bonded to H and C", "r²SCAN": -0.33, "RPBE": -0.54, "PBEsol": -0.27}, {"member": "Mo(110), with half a layer of O in threefold hollows (2×1)", "note": "1s of O in EtOH, bonded to H and C, and to 2 Mo of the surface; counted from free EtOH's O bonded to H and C", "r²SCAN": 0.21, "RPBE": 0.0, "PBEsol": 0.2}, {"member": "bare W(110)", "note": "1s of O in EtOH, bonded to H and C, and to W of the surface; counted from free EtOH's O bonded to H and C; its sort is unchecked against measurements", "r²SCAN": -0.3, "RPBE": -0.52, "PBEsol": -0.33}, {"member": "bare TiN(100)", "note": "1s of O in EtOH, bonded to H and C, and to Ti of the surface; counted from free EtOH's O bonded to H and C; its own record has a doubt; its sort is unchecked against measurements. With a hole in every cell the work function is under 2 eV, so the species probably draws too many electrons.", "r²SCAN": -1.79, "RPBE": -1.98, "PBEsol": -1.81}, {"member": "hydroxylated α-Al₂O₃(0001), with 15.3 bridging OH per nm²", "note": "1s of O in EtOH (which has no bond to the surface), bonded to H and C; counted from free EtOH's O bonded to H and C", "r²SCAN": -2.01, "HSE06": -2.02, "PBEsol": -2.03}, {"member": "hydroxylated monoclinic HfO₂(-111), with 2.3 terminal OH and 2.3 bridging OH per nm²", "note": "1s of O in EtOH, bonded to H and C, and to Hf of the surface; counted from free EtOH's O bonded to H and C; its sort is unchecked against measurements", "r²SCAN": -0.94, "HSE06": -0.93, "PBEsol": -1.0}, {"member": "amorphous SiO₂ with 4.1 OH per nm²", "note": "1s of O in EtOH (which has no bond to the surface), bonded to H and C; counted from free EtOH's O bonded to H and C; its sort is unchecked against measurements", "r²SCAN": -0.2, "HSE06": -0.21, "PBEsol": -0.25}, {"member": "α-cristobalite SiO₂(101) with 4.9 single silanols per nm²", "note": "1s of O in EtOH (which has no bond to the surface), bonded to H and C; counted from free EtOH's O bonded to H and C; its sort is unchecked against measurements", "r²SCAN": 0.15, "HSE06": 0.16, "PBEsol": 0.14}, {"member": "α-cristobalite SiO₂(101) with 2.4 OSiMe₃ and 2.4 OH per nm²", "note": "1s of O in EtOH (which has no bond to the surface), bonded to H and C; counted from free EtOH's O bonded to H and C; its sort is unchecked against measurements", "r²SCAN": -1.22, "HSE06": -1.24, "PBEsol": -1.26}], "agreement": {"margin": 0.1, "all methods": {"on_each_member's_sign": {"agree": 12, "disagree": 0, "too_close_to_tell": 1}, "on_each_pair's_order": {"agree": 72, "disagree": 0, "too_close_to_tell": 6}}, "PBEsol against r²SCAN": {"on_each_member's_sign": {"agree": 13, "disagree": 0}, "on_each_pair's_order": {"agree": 73, "disagree": 0, "too_close_to_tell": 5}, "mean_difference": -0.0108, "mean_absolute_difference_as_percent_of_the_mean_size": 4.2, "mean_absolute_difference_in_changes_between_members_as_percent_of_their_mean_size": 5.4}, "RPBE against r²SCAN": {"on_each_member's_sign": {"agree": 7, "disagree": 0, "too_close_to_tell": 1}, "on_each_pair's_order": {"agree": 25, "disagree": 0, "too_close_to_tell": 3}, "mean_difference": -0.2, "mean_absolute_difference_as_percent_of_the_mean_size": 29.4, "mean_absolute_difference_in_changes_between_members_as_percent_of_their_mean_size": 3.9}, "HSE06 against r²SCAN": {"on_each_member's_sign": {"agree": 5, "disagree": 0}, "on_each_pair's_order": {"agree": 10, "disagree": 0}, "mean_difference": -0.004, "mean_absolute_difference_as_percent_of_the_mean_size": 1.3, "mean_absolute_difference_in_changes_between_members_as_percent_of_their_mean_size": 1.5}}}, {"quantity": "C 1s binding energy from the Fermi level, in eV", "methods_and_checks": ["Plane-wave PAW DFT in VASP 6.6.1, as the difference of total energies with and without a core hole, corrected on a surface for the hole's periodic images. Each functional takes the same structure, which r²SCAN+rVV10 in our DFT code relaxed, mostly from a learned potential's proposal. Each element's binding energies are tied to one measured line, so the functionals' agreement on their size shows little, and it's their changes between members that test them. The runs have a frozen core, and on our test molecules r²SCAN's 2p shifts of Al, Si, P and S were on average 6 to 7% larger than all-electron PySCF's, by up to 0.6 eV, and some metals' were off by as large a share or more. A small shift whose initial- and final-state parts nearly cancel can be off by a larger one. A member with unlike atoms of an element gives the sort that its note names. Unless the quantity names an element, that atom can be of another element from one member to the next, as the one that binds comes first. Outside metals each face has its own zero, its vacuum level, so a change of binding energy between faces includes that of their potentials, and spectra wouldn't show it as it stands. Members can differ in their site and coverage, and their own records have the known errors."], "members": [{"member": "bare Cu(111)", "note": "1s of C in EtOH, bonded to 2 H, O and C; its own record has a doubt. With a hole in every cell the work function is under 2 eV, so the species probably draws too many electrons.", "r²SCAN": 286.63, "RPBE": 286.59, "PBEsol": 286.5}, {"member": "bare Co(0001)", "note": "1s of C in EtOH, bonded to 2 H, O and C", "r²SCAN": 286.59, "RPBE": 286.5, "PBEsol": 286.42}, {"member": "bare Ru(0001)", "note": "1s of C in EtOH, bonded to 2 H, O and C", "r²SCAN": 286.34, "RPBE": 286.26, "PBEsol": 286.18}, {"member": "Ru(0001), with a quarter layer of O in hcp hollows (2×2)", "note": "1s of C in EtOH, bonded to 2 H, O and C", "r²SCAN": 286.43, "RPBE": 286.4, "PBEsol": 286.32}, {"member": "bare Mo(110)", "note": "1s of C in EtOH, bonded to 2 H, O and C", "r²SCAN": 286.77, "RPBE": 286.65, "PBEsol": 286.61}, {"member": "Mo(110), with half a layer of O in threefold hollows (2×1)", "note": "1s of C in EtOH, bonded to 2 H, O and C", "r²SCAN": 286.86, "RPBE": 286.77, "PBEsol": 286.72}, {"member": "bare W(110)", "note": "1s of C in EtOH, bonded to 2 H, O and C; its sort is unchecked against measurements", "r²SCAN": 286.79, "RPBE": 286.73, "PBEsol": 286.69}, {"member": "bare TiN(100)", "note": "1s of C in EtOH, bonded to 2 H, O and C; its own record has a doubt; its sort is unchecked against measurements. With a hole in every cell the work function is under 2 eV, so the species probably draws too many electrons.", "r²SCAN": 287.97, "RPBE": 287.77, "PBEsol": 287.73}], "agreement": {"margin": 0.1, "all methods": {"on_each_member's_sign": {"agree": 8, "disagree": 0}, "on_each_pair's_order": {"agree": 21, "disagree": 0, "too_close_to_tell": 7}}, "RPBE against r²SCAN": {"on_each_member's_sign": {"agree": 8, "disagree": 0}, "on_each_pair's_order": {"agree": 21, "disagree": 0, "too_close_to_tell": 7}, "mean_difference": -0.0888, "mean_absolute_difference_as_percent_of_the_mean_size": 0.0, "mean_absolute_difference_in_changes_between_members_as_percent_of_their_mean_size": 11.8}, "PBEsol against r²SCAN": {"on_each_member's_sign": {"agree": 8, "disagree": 0}, "on_each_pair's_order": {"agree": 22, "disagree": 0, "too_close_to_tell": 6}, "mean_difference": -0.151, "mean_absolute_difference_as_percent_of_the_mean_size": 0.1, "mean_absolute_difference_in_changes_between_members_as_percent_of_their_mean_size": 9.7}}}, {"quantity": "shift from free EtOH's C bonded to 2 H, O and C, in eV", "methods_and_checks": ["Plane-wave PAW DFT in VASP 6.6.1, as the difference of total energies with and without a core hole, corrected on a surface for the hole's periodic images. Each functional takes the same structure, which r²SCAN+rVV10 in our DFT code relaxed, mostly from a learned potential's proposal. Each element's binding energies are tied to one measured line, so the functionals' agreement on their size shows little, and it's their changes between members that test them. The runs have a frozen core, and on our test molecules r²SCAN's 2p shifts of Al, Si, P and S were on average 6 to 7% larger than all-electron PySCF's, by up to 0.6 eV, and some metals' were off by as large a share or more. A small shift whose initial- and final-state parts nearly cancel can be off by a larger one. A member with unlike atoms of an element gives the sort that its note names. Unless the quantity names an element, that atom can be of another element from one member to the next, as the one that binds comes first. Outside metals each face has its own zero, its vacuum level, so a change of binding energy between faces includes that of their potentials, and spectra wouldn't show it as it stands. Members can differ in their site and coverage, and their own records have the known errors."], "members": [{"member": "bare Cu(111)", "note": "1s of C in EtOH, bonded to 2 H, O and C; counted from free EtOH's C bonded to 2 H, O and C; its own record has a doubt. With a hole in every cell the work function is under 2 eV, so the species probably draws too many electrons.", "r²SCAN": -0.86, "RPBE": -1.06, "PBEsol": -0.94}, {"member": "bare Co(0001)", "note": "1s of C in EtOH, bonded to 2 H, O and C; counted from free EtOH's C bonded to 2 H, O and C", "r²SCAN": -0.74, "RPBE": -0.98, "PBEsol": -0.84}, {"member": "bare Ru(0001)", "note": "1s of C in EtOH, bonded to 2 H, O and C; counted from free EtOH's C bonded to 2 H, O and C", "r²SCAN": -0.95, "RPBE": -1.13, "PBEsol": -1.0}, {"member": "Ru(0001), with a quarter layer of O in hcp hollows (2×2)", "note": "1s of C in EtOH, bonded to 2 H, O and C; counted from free EtOH's C bonded to 2 H, O and C", "r²SCAN": -0.7, "RPBE": -0.84, "PBEsol": -0.74}, {"member": "bare Mo(110)", "note": "1s of C in EtOH, bonded to 2 H, O and C; counted from free EtOH's C bonded to 2 H, O and C", "r²SCAN": -0.94, "RPBE": -1.17, "PBEsol": -1.0}, {"member": "Mo(110), with half a layer of O in threefold hollows (2×1)", "note": "1s of C in EtOH, bonded to 2 H, O and C; counted from free EtOH's C bonded to 2 H, O and C", "r²SCAN": -0.39, "RPBE": -0.59, "PBEsol": -0.48}, {"member": "bare W(110)", "note": "1s of C in EtOH, bonded to 2 H, O and C; counted from free EtOH's C bonded to 2 H, O and C; its sort is unchecked against measurements", "r²SCAN": -0.63, "RPBE": -0.85, "PBEsol": -0.74}, {"member": "bare TiN(100)", "note": "1s of C in EtOH, bonded to 2 H, O and C; counted from free EtOH's C bonded to 2 H, O and C; its own record has a doubt; its sort is unchecked against measurements. With a hole in every cell the work function is under 2 eV, so the species probably draws too many electrons.", "r²SCAN": -1.67, "RPBE": -1.86, "PBEsol": -1.72}, {"member": "hydroxylated α-Al₂O₃(0001), with 15.3 bridging OH per nm²", "note": "1s of C in EtOH (which has no bond to the surface), bonded to 2 H, O and C; counted from free EtOH's C bonded to 2 H, O and C", "r²SCAN": -1.13, "HSE06": -1.13, "PBEsol": -1.16}, {"member": "hydroxylated monoclinic HfO₂(-111), with 2.3 terminal OH and 2.3 bridging OH per nm²", "note": "1s of C in EtOH, bonded to 2 H, O and C; counted from free EtOH's C bonded to 2 H, O and C; its sort is unchecked against measurements", "r²SCAN": -0.82, "HSE06": -0.8, "PBEsol": -0.9}, {"member": "amorphous SiO₂ with 4.1 OH per nm²", "note": "1s of C in EtOH (which has no bond to the surface), bonded to 2 H, O and C; counted from free EtOH's C bonded to 2 H, O and C; its sort is unchecked against measurements", "r²SCAN": -0.19, "HSE06": -0.2, "PBEsol": -0.27}, {"member": "α-cristobalite SiO₂(101) with 4.9 single silanols per nm²", "note": "1s of C in EtOH (which has no bond to the surface), bonded to 2 H, O and C; counted from free EtOH's C bonded to 2 H, O and C; its sort is unchecked against measurements", "r²SCAN": 0.26, "HSE06": 0.26, "PBEsol": 0.22}, {"member": "α-cristobalite SiO₂(101) with 2.4 OSiMe₃ and 2.4 OH per nm²", "note": "1s of C in EtOH (which has no bond to the surface), bonded to 2 H, O and C; counted from free EtOH's C bonded to 2 H, O and C; its sort is unchecked against measurements", "r²SCAN": -1.1, "HSE06": -1.11, "PBEsol": -1.17}], "agreement": {"margin": 0.1, "all methods": {"on_each_member's_sign": {"agree": 13, "disagree": 0}, "on_each_pair's_order": {"agree": 66, "disagree": 0, "too_close_to_tell": 12}}, "PBEsol against r²SCAN": {"on_each_member's_sign": {"agree": 13, "disagree": 0}, "on_each_pair's_order": {"agree": 66, "disagree": 0, "too_close_to_tell": 12}, "mean_difference": -0.0677, "mean_absolute_difference_as_percent_of_the_mean_size": 8.5, "mean_absolute_difference_in_changes_between_members_as_percent_of_their_mean_size": 5.6}, "RPBE against r²SCAN": {"on_each_member's_sign": {"agree": 8, "disagree": 0}, "on_each_pair's_order": {"agree": 22, "disagree": 0, "too_close_to_tell": 6}, "mean_difference": -0.2, "mean_absolute_difference_as_percent_of_the_mean_size": 23.3, "mean_absolute_difference_in_changes_between_members_as_percent_of_their_mean_size": 9.1}, "HSE06 against r²SCAN": {"on_each_member's_sign": {"agree": 5, "disagree": 0}, "on_each_pair's_order": {"agree": 9, "disagree": 0, "too_close_to_tell": 1}, "mean_difference": 0.0, "mean_absolute_difference_as_percent_of_the_mean_size": 1.1, "mean_absolute_difference_in_changes_between_members_as_percent_of_their_mean_size": 1.9}}}, {"quantity": "shift from free EtOH's C bonded to 3 H and C, in eV", "methods_and_checks": ["Plane-wave PAW DFT in VASP 6.6.1, as the difference of total energies with and without a core hole, corrected on a surface for the hole's periodic images. Each functional takes the same structure, which r²SCAN+rVV10 in our DFT code relaxed, mostly from a learned potential's proposal. Each element's binding energies are tied to one measured line, so the functionals' agreement on their size shows little, and it's their changes between members that test them. The runs have a frozen core, and on our test molecules r²SCAN's 2p shifts of Al, Si, P and S were on average 6 to 7% larger than all-electron PySCF's, by up to 0.6 eV, and some metals' were off by as large a share or more. A small shift whose initial- and final-state parts nearly cancel can be off by a larger one. A member with unlike atoms of an element gives the sort that its note names. Unless the quantity names an element, that atom can be of another element from one member to the next, as the one that binds comes first. Outside metals each face has its own zero, its vacuum level, so a change of binding energy between faces includes that of their potentials, and spectra wouldn't show it as it stands. Members can differ in their site and coverage, and their own records have the known errors."], "members": [{"member": "bare Cu(111)", "note": "1s of C in EtOH, bonded to 3 H and C; counted from free EtOH's C bonded to 3 H and C; its own record has a doubt. With a hole in every cell the work function is under 2 eV, so the species probably draws too many electrons.", "r²SCAN": -0.77, "RPBE": -0.95, "PBEsol": -0.84}, {"member": "bare Co(0001)", "note": "1s of C in EtOH, bonded to 3 H and C; counted from free EtOH's C bonded to 3 H and C; its own record has a doubt. With a hole in every cell the work function is under 2 eV, so the species probably draws too many electrons.", "r²SCAN": -0.74, "RPBE": -0.83, "PBEsol": -0.71}, {"member": "bare Ru(0001)", "note": "1s of C in EtOH, bonded to 3 H and C; counted from free EtOH's C bonded to 3 H and C", "r²SCAN": -1.02, "RPBE": -1.17, "PBEsol": -1.06}, {"member": "Ru(0001), with a quarter layer of O in hcp hollows (2×2)", "note": "1s of C in EtOH, bonded to 3 H and C; counted from free EtOH's C bonded to 3 H and C; its own record has a doubt. With a hole in every cell the work function is under 2 eV, so the species probably draws too many electrons.", "r²SCAN": -0.48, "RPBE": -0.54, "PBEsol": -0.49}, {"member": "bare Mo(110)", "note": "1s of C in EtOH, bonded to 3 H and C; counted from free EtOH's C bonded to 3 H and C", "r²SCAN": -0.45, "RPBE": -0.62, "PBEsol": -0.48}, {"member": "Mo(110), with half a layer of O in threefold hollows (2×1)", "note": "1s of C in EtOH, bonded to 3 H and C; counted from free EtOH's C bonded to 3 H and C; its own record has a doubt. With a hole in every cell the work function is under 2 eV, so the species probably draws too many electrons.", "r²SCAN": 0.16, "RPBE": 0.07, "PBEsol": 0.14}, {"member": "bare W(110)", "note": "1s of C in EtOH, bonded to 3 H and C; counted from free EtOH's C bonded to 3 H and C; its sort is unchecked against measurements", "r²SCAN": -0.57, "RPBE": -0.77, "PBEsol": -0.68}, {"member": "bare TiN(100)", "note": "1s of C in EtOH, bonded to 3 H and C; counted from free EtOH's C bonded to 3 H and C; its own record has a doubt; its sort is unchecked against measurements. With a hole in every cell the work function is under 2 eV, so the species probably draws too many electrons.", "r²SCAN": -1.54, "RPBE": -1.76, "PBEsol": -1.58}, {"member": "hydroxylated α-Al₂O₃(0001), with 15.3 bridging OH per nm²", "note": "1s of C in EtOH (which has no bond to the surface), bonded to 3 H and C; counted from free EtOH's C bonded to 3 H and C", "r²SCAN": -0.98, "HSE06": -0.97, "PBEsol": -1.03}, {"member": "hydroxylated monoclinic HfO₂(-111), with 2.3 terminal OH and 2.3 bridging OH per nm²", "note": "1s of C in EtOH, bonded to 3 H and C; counted from free EtOH's C bonded to 3 H and C; its sort is unchecked against measurements", "r²SCAN": -0.37, "HSE06": -0.36, "PBEsol": -0.44}, {"member": "amorphous SiO₂ with 4.1 OH per nm²", "note": "1s of C in EtOH (which has no bond to the surface), bonded to 3 H and C; counted from free EtOH's C bonded to 3 H and C; its sort is unchecked against measurements", "r²SCAN": -0.46, "HSE06": -0.46, "PBEsol": -0.53}, {"member": "α-cristobalite SiO₂(101) with 4.9 single silanols per nm²", "note": "1s of C in EtOH (which has no bond to the surface), bonded to 3 H and C; counted from free EtOH's C bonded to 3 H and C; its sort is unchecked against measurements", "r²SCAN": 0.18, "HSE06": 0.18, "PBEsol": 0.14}, {"member": "α-cristobalite SiO₂(101) with 2.4 OSiMe₃ and 2.4 OH per nm²", "note": "1s of C in EtOH (which has no bond to the surface), bonded to 3 H and C; counted from free EtOH's C bonded to 3 H and C; its sort is unchecked against measurements", "r²SCAN": -0.9, "HSE06": -0.9, "PBEsol": -0.96}], "agreement": {"margin": 0.1, "all methods": {"on_each_member's_sign": {"agree": 12, "disagree": 0, "too_close_to_tell": 1}, "on_each_pair's_order": {"agree": 65, "disagree": 0, "too_close_to_tell": 13}}, "PBEsol against r²SCAN": {"on_each_member's_sign": {"agree": 13, "disagree": 0}, "on_each_pair's_order": {"agree": 65, "disagree": 0, "too_close_to_tell": 13}, "mean_difference": -0.0446, "mean_absolute_difference_as_percent_of_the_mean_size": 7.4, "mean_absolute_difference_in_changes_between_members_as_percent_of_their_mean_size": 7.2}, "RPBE against r²SCAN": {"on_each_member's_sign": {"agree": 7, "disagree": 0, "too_close_to_tell": 1}, "on_each_pair's_order": {"agree": 24, "disagree": 0, "too_close_to_tell": 4}, "mean_difference": -0.145, "mean_absolute_difference_as_percent_of_the_mean_size": 20.2, "mean_absolute_difference_in_changes_between_members_as_percent_of_their_mean_size": 12.4}, "HSE06 against r²SCAN": {"on_each_member's_sign": {"agree": 5, "disagree": 0}, "on_each_pair's_order": {"agree": 8, "disagree": 0, "too_close_to_tell": 2}, "mean_difference": 0.004, "mean_absolute_difference_as_percent_of_the_mean_size": 0.7, "mean_absolute_difference_in_changes_between_members_as_percent_of_their_mean_size": 1.1}}}, {"quantity": "shift from the substrate's own line, of a surface atom that the species has changed, in eV", "methods_and_checks": ["Plane-wave PAW DFT in VASP 6.6.1, as the difference of total energies with and without a core hole, corrected on a surface for the hole's periodic images. Each functional takes the same structure, which r²SCAN+rVV10 in our DFT code relaxed, mostly from a learned potential's proposal. Each element's binding energies are tied to one measured line, so the functionals' agreement on their size shows little, and it's their changes between members that test them. The runs have a frozen core, and on our test molecules r²SCAN's 2p shifts of Al, Si, P and S were on average 6 to 7% larger than all-electron PySCF's, by up to 0.6 eV, and some metals' were off by as large a share or more. A small shift whose initial- and final-state parts nearly cancel can be off by a larger one. A member with unlike atoms of an element gives the sort that its note names. Unless the quantity names an element, that atom can be of another element from one member to the next, as the one that binds comes first. Outside metals each face has its own zero, its vacuum level, so a change of binding energy between faces includes that of their potentials, and spectra wouldn't show it as it stands. Members can differ in their site and coverage, and their own records have the known errors."], "members": [{"member": "bare Cu(111)", "note": "2p3/2 of surface Cu bonded to 9 Cu, and to O of the species", "r²SCAN": -0.38, "RPBE": -0.38, "PBEsol": -0.38}, {"member": "bare Co(0001)", "note": "2p3/2 of surface Co bonded to 9 Co, and to O of the species; its own record has a doubt", "r²SCAN": -0.1, "RPBE": -0.15, "PBEsol": -0.14}, {"member": "bare Ru(0001)", "note": "3d5/2 of surface Ru bonded to 9 Ru, and to O of the species", "r²SCAN": -0.17, "RPBE": -0.18, "PBEsol": -0.14}, {"member": "Ru(0001), with a quarter layer of O in hcp hollows (2×2)", "note": "3d5/2 of surface Ru bonded to 9 Ru, and to O of the species", "r²SCAN": -0.29, "RPBE": -0.27, "PBEsol": -0.24}, {"member": "bare Mo(110)", "note": "3d5/2 of surface Mo bonded to 10 Mo, and to O of the species", "r²SCAN": -0.09, "RPBE": -0.12, "PBEsol": -0.1}, {"member": "Mo(110), with half a layer of O in threefold hollows (2×1)", "note": "3d5/2 of surface Mo bonded to O and 10 Mo, and to O of the species", "r²SCAN": 0.3, "RPBE": 0.24, "PBEsol": 0.25}, {"member": "bare W(110)", "note": "4f7/2 of surface W bonded to 10 W, and to O of the species; its sort is unchecked against measurements", "r²SCAN": 0.05, "RPBE": 0.05, "PBEsol": 0.06}, {"member": "bare TiN(100)", "note": "2p3/2 of surface Ti bonded to 5 N, and to O of the species; its sort is unchecked against measurements", "r²SCAN": 0.16, "RPBE": 0.13, "PBEsol": 0.13}, {"member": "hydroxylated monoclinic HfO₂(-111), with 2.3 terminal OH and 2.3 bridging OH per nm²", "note": "4f7/2 of surface Hf bonded to 6 O, and to O of the species; its sort is unchecked against measurements", "r²SCAN": 0.16, "HSE06": 0.18, "PBEsol": 0.15}], "agreement": {"margin": 0.1, "all methods": {"on_each_member's_sign": {"agree": 6, "disagree": 0, "too_close_to_tell": 3}, "on_each_pair's_order": {"agree": 26, "disagree": 0, "too_close_to_tell": 10}}, "PBEsol against r²SCAN": {"on_each_member's_sign": {"agree": 6, "disagree": 0, "too_close_to_tell": 3}, "on_each_pair's_order": {"agree": 26, "disagree": 0, "too_close_to_tell": 10}, "mean_difference": -0.00556, "mean_absolute_difference_as_percent_of_the_mean_size": 13.5, "mean_absolute_difference_in_changes_between_members_as_percent_of_their_mean_size": 14.3}, "RPBE against r²SCAN": {"on_each_member's_sign": {"agree": 5, "disagree": 0, "too_close_to_tell": 3}, "on_each_pair's_order": {"agree": 22, "disagree": 0, "too_close_to_tell": 6}, "mean_difference": -0.02, "mean_absolute_difference_as_percent_of_the_mean_size": 13.0, "mean_absolute_difference_in_changes_between_members_as_percent_of_their_mean_size": 12.0}}}, {"quantity": "O 1s binding energy from the clean face's vacuum level, in eV", "methods_and_checks": ["Plane-wave PAW DFT in VASP 6.6.1, as the difference of total energies with and without a core hole, corrected on a surface for the hole's periodic images. Each functional takes the same structure, which r²SCAN+rVV10 in our DFT code relaxed, mostly from a learned potential's proposal. Each element's binding energies are tied to one measured line, so the functionals' agreement on their size shows little, and it's their changes between members that test them. The runs have a frozen core, and on our test molecules r²SCAN's 2p shifts of Al, Si, P and S were on average 6 to 7% larger than all-electron PySCF's, by up to 0.6 eV, and some metals' were off by as large a share or more. A small shift whose initial- and final-state parts nearly cancel can be off by a larger one. A member with unlike atoms of an element gives the sort that its note names. Unless the quantity names an element, that atom can be of another element from one member to the next, as the one that binds comes first. Outside metals each face has its own zero, its vacuum level, so a change of binding energy between faces includes that of their potentials, and spectra wouldn't show it as it stands. Members can differ in their site and coverage, and their own records have the known errors."], "members": [{"member": "hydroxylated α-Al₂O₃(0001), with 15.3 bridging OH per nm²", "note": "1s of O in EtOH (which has no bond to the surface), bonded to H and C", "r²SCAN": 536.76, "HSE06": 536.74, "PBEsol": 536.8}, {"member": "hydroxylated monoclinic HfO₂(-111), with 2.3 terminal OH and 2.3 bridging OH per nm²", "note": "1s of O in EtOH, bonded to H and C, and to Hf of the surface; its sort is unchecked against measurements", "r²SCAN": 537.82, "HSE06": 537.83, "PBEsol": 537.83}, {"member": "amorphous SiO₂ with 4.1 OH per nm²", "note": "1s of O in EtOH (which has no bond to the surface), bonded to H and C; its sort is unchecked against measurements", "r²SCAN": 538.57, "HSE06": 538.55, "PBEsol": 538.58}, {"member": "α-cristobalite SiO₂(101) with 4.9 single silanols per nm²", "note": "1s of O in EtOH (which has no bond to the surface), bonded to H and C; its sort is unchecked against measurements", "r²SCAN": 538.91, "HSE06": 538.92, "PBEsol": 538.97}, {"member": "α-cristobalite SiO₂(101) with 2.4 OSiMe₃ and 2.4 OH per nm²", "note": "1s of O in EtOH (which has no bond to the surface), bonded to H and C; its sort is unchecked against measurements", "r²SCAN": 537.55, "HSE06": 537.52, "PBEsol": 537.57}], "agreement": {"margin": 0.1, "all methods": {"on_each_member's_sign": {"agree": 5, "disagree": 0}, "on_each_pair's_order": {"agree": 10, "disagree": 0}}, "HSE06 against r²SCAN": {"on_each_member's_sign": {"agree": 5, "disagree": 0}, "on_each_pair's_order": {"agree": 10, "disagree": 0}, "mean_difference": -0.01, "mean_absolute_difference_as_percent_of_the_mean_size": 0.0, "mean_absolute_difference_in_changes_between_members_as_percent_of_their_mean_size": 2.1}, "PBEsol against r²SCAN": {"on_each_member's_sign": {"agree": 5, "disagree": 0}, "on_each_pair's_order": {"agree": 10, "disagree": 0}, "mean_difference": 0.028, "mean_absolute_difference_as_percent_of_the_mean_size": 0.0, "mean_absolute_difference_in_changes_between_members_as_percent_of_their_mean_size": 2.4}}}, {"quantity": "C 1s binding energy from the clean face's vacuum level, in eV", "methods_and_checks": ["Plane-wave PAW DFT in VASP 6.6.1, as the difference of total energies with and without a core hole, corrected on a surface for the hole's periodic images. Each functional takes the same structure, which r²SCAN+rVV10 in our DFT code relaxed, mostly from a learned potential's proposal. Each element's binding energies are tied to one measured line, so the functionals' agreement on their size shows little, and it's their changes between members that test them. The runs have a frozen core, and on our test molecules r²SCAN's 2p shifts of Al, Si, P and S were on average 6 to 7% larger than all-electron PySCF's, by up to 0.6 eV, and some metals' were off by as large a share or more. A small shift whose initial- and final-state parts nearly cancel can be off by a larger one. A member with unlike atoms of an element gives the sort that its note names. Unless the quantity names an element, that atom can be of another element from one member to the next, as the one that binds comes first. Outside metals each face has its own zero, its vacuum level, so a change of binding energy between faces includes that of their potentials, and spectra wouldn't show it as it stands. Members can differ in their site and coverage, and their own records have the known errors."], "members": [{"member": "hydroxylated α-Al₂O₃(0001), with 15.3 bridging OH per nm²", "note": "1s of C in EtOH (which has no bond to the surface), bonded to 2 H, O and C", "r²SCAN": 291.22, "HSE06": 291.25, "PBEsol": 291.19}, {"member": "hydroxylated monoclinic HfO₂(-111), with 2.3 terminal OH and 2.3 bridging OH per nm²", "note": "1s of C in EtOH, bonded to 2 H, O and C; its sort is unchecked against measurements", "r²SCAN": 291.52, "HSE06": 291.58, "PBEsol": 291.45}, {"member": "amorphous SiO₂ with 4.1 OH per nm²", "note": "1s of C in EtOH (which has no bond to the surface), bonded to 2 H, O and C; its sort is unchecked against measurements", "r²SCAN": 292.15, "HSE06": 292.18, "PBEsol": 292.09}, {"member": "α-cristobalite SiO₂(101) with 4.9 single silanols per nm²", "note": "1s of C in EtOH (which has no bond to the surface), bonded to 2 H, O and C; its sort is unchecked against measurements", "r²SCAN": 292.6, "HSE06": 292.64, "PBEsol": 292.57}, {"member": "α-cristobalite SiO₂(101) with 2.4 OSiMe₃ and 2.4 OH per nm²", "note": "1s of C in EtOH (which has no bond to the surface), bonded to 2 H, O and C; its sort is unchecked against measurements", "r²SCAN": 291.24, "HSE06": 291.27, "PBEsol": 291.19}], "agreement": {"margin": 0.1, "all methods": {"on_each_member's_sign": {"agree": 5, "disagree": 0}, "on_each_pair's_order": {"agree": 9, "disagree": 0, "too_close_to_tell": 1}}, "HSE06 against r²SCAN": {"on_each_member's_sign": {"agree": 5, "disagree": 0}, "on_each_pair's_order": {"agree": 9, "disagree": 0, "too_close_to_tell": 1}, "mean_difference": 0.038, "mean_absolute_difference_as_percent_of_the_mean_size": 0.0, "mean_absolute_difference_in_changes_between_members_as_percent_of_their_mean_size": 1.9}, "PBEsol against r²SCAN": {"on_each_member's_sign": {"agree": 5, "disagree": 0}, "on_each_pair's_order": {"agree": 9, "disagree": 0, "too_close_to_tell": 1}, "mean_difference": -0.048, "mean_absolute_difference_as_percent_of_the_mean_size": 0.0, "mean_absolute_difference_in_changes_between_members_as_percent_of_their_mean_size": 3.0}}}]}